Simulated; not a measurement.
{"formula": "Cs2Cu2ZrSe4", "space_group": "C222", "property": "refractive index and optical absorption", "method": {"name": "r²SCAN+rVV10 by independent particles, moved to HSE06's gap, without excitons, local fields, phonons or spin–orbit coupling", "program": "dft", "known_error": "In our tests on 54 crystals with direct gaps over 1.2 eV, it missed the refractive index measured below the gap by 3% on average, while Abbe numbers were about a quarter too high, and absorption near the edge was often only half the measured."}, "notes": ["The onsets share the error of HSE06's gap. In our tests on nine compounds of Cu with an early transition metal, HSE06 was usually too wide, by 0.3 eV on average, and in two such oxides of Ag it was within 0.25.", "Coordinates of k are in the reciprocal axes of the conventional cell.", "The remaining notes are on the crystal's structure and ground state.", "r²SCAN+rVV10 puts Cu's and Ag's filled d levels too high, so such a compound's gap is typically 0.6 to 1.1 eV too narrow, and can close."], "values": {"refractive_index_at_long_wavelengths": 2.34, "electronic_permittivity": 5.49, "refractive_index_at_589_nm": 2.5, "refractive_index_at_589_nm_by_polarisation": {"along a": 2.56, "along b": 2.38, "along c": 2.56}, "birefringence_at_long_wavelengths": 0.141, "birefringence_at_589_nm": 0.184, "abbe_number": 10, "onset_of_direct_absorption_at_1_per_μm_eV": 2.99, "onset_above_band_gap_eV": 0.37, "onset_of_direct_absorption_at_10_per_μm_eV": 3.57, "direct_absorption_at_589_nm_per_μm": 0, "efficiency_of_an_ideal_solar_cell_0.5_μm_thick_by_direct_absorption_percent": 4.0}, "structure": {"cell": {"a": 5.918, "b": 14.398, "c": 5.923}, "sites": [["Cs", "4k", 0.25, 0.25, 0.2579], ["Cu", "2a", 0, 0, 0], ["Cu", "2c", 0.5, 0, 0.5], ["Zr", "2b", 0, 0.5, 0], ["Se", "8l", 0.2461, 0.0952, 0.747]], "relaxed_in": "r²SCAN+rVV10", "starting_structure": "a calculated one, made by putting other elements into a structure from the Materials Project or the Crystallography Open Database and relaxing it with the learned potential PET-OMat"}, "ground_state": {"method": "r²SCAN+rVV10", "program": "dft", "energy_above_hull_meV_per_atom": 13, "magnetic_order": "none"}, "notes_on_the_results": {"notes": ["Every transition is moved up by 0.83 eV, which makes the least direct gap 2.97 eV, as in HSE06. The band gap in HSE06 is 2.62 eV, and without phonons nothing is absorbed between the two.", "The transition across r²SCAN+rVV10's least direct gap, at the zone-boundary point k = (0, 1, 0), is allowed: its Kane energy 2|p|²/m is 1.55 eV, as a mean over polarisations (2.4 along a, 0.00 along b and 2.2 along c). That is summed over the 2 transitions within about 0.03 eV of the lowest.", "Some polarisation reaches 1 per μm at 2.97 eV, and at 3.16 eV all of them do, a spread of 0.19 eV. By axis, it is first reached at 2.97 eV along a, 3.16 eV along b and 2.98 eV along c.", "Up to 10 eV, the mean ε₂, smoothed by 0.1 eV, has peaks of 7.0 at 4.4 eV, 6.9 at 6.5 eV and 6.0 at 7.9 eV.", "Sunlight (AM1.5G) offers 4.8 mA/cm² above the band gap of 2.62 eV, of which a film 500 nm thick on a mirror, with no reflection at its front, absorbs 1.9 by direct transitions. With only the radiative loss of a perfect absorber with that gap, a film's efficiency would be 4.0%. With so indirect a gap a real film also absorbs with a phonon's help, as silicon does, and could be far more efficient."]}, "run_times": {"this_property": ["HSE06 single point with band energies (9 atoms, 36 k-points, bands at 4 k-points): 25 s on 16 vCPUs (AMD EPYC).", "r²SCAN+rVV10 single point with independent-particle optics (9 atoms, 72 k-points, 117 bands, k·p interpolation between the k-points): 2.1 min on 4 vCPUs (Intel Xeon).", "r²SCAN+rVV10 single point with independent-particle optics (9 atoms, 72 k-points, 1 k-point for the optics, 22 empty bands): 69 s on 4 vCPUs (Intel Xeon).", "Together these used 20 vCPU-minutes."]}}